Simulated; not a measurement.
{"formula": "Sc", "space_group": "P6_3/mmc", "property": "relaxed structure and ground state", "method": {"name": "PBE+D3", "program": "dft", "in_general": "The crystal is relaxed with density functional theory in a plane-wave PAW code, using PBE+D3, with spin. That is PBE, a GGA functional, with the D3(BJ) correction for dispersion forces. DFT starts from a learned potential's guess (PET-MAD or PET-OMat) where that lies near the starting structure, and from the starting structure too where the guess goes far. A few collinear magnetic orders are tried wherever a moment survives, and the relaxation keeps the starting symmetry unless such an order lowers it. All this is at 0 K, for perfectly ordered crystals, without zero-point energy, spin–orbit coupling or a Hubbard U."}, "values": {"volume_Å3_per_atom": 23.46, "density_g_per_cm3": 3.18, "formation_energy_eV_per_atom": 0.0, "band_gap_eV": 0.0, "magnetic_order": "none"}, "structure": {"cell": {"a": 3.269, "c": 5.071}, "sites": [["Sc", "2c", "1/3", "2/3", 0.25]], "relaxed_in": "PBE+D3", "starting_structure": "a measured one from the Crystallography Open Database", "before_relaxation": {"space_group": "P6_3/mmc", "cell": {"a": 3.309, "c": 5.268}, "sites": [["Sc", "2c", "1/3", "2/3", 0.25]]}}, "measured": ["Measured at an unlisted temperature: a = 3.309 Å and c = 5.268 Å (Saw et al., Physical Review B, 1983; COD 9011704). The relaxed volume is 6.0% smaller."], "notes_on_the_results": {"notes": ["Relaxed Sc: space group P6_3/mmc, 2 atoms in the primitive cell, 23.46 Å³ per atom, 3.18 g/cm³", "Neighbours: Sc has 12 Sc (6 at 3.16 and 6 at 3.27 Å) [anticuboctahedron].", "Formation energy: 0.000 eV per atom, from hcp Sc (space group P6_3/mmc).", "Magnetism: no moments. No lower state came from starting with parallel or opposed spins. The first, coarse run had moments, which died in the relaxation.", "Band gap (PBE+D3): none, so it is a metal. The density of states at the Fermi level, averaged over about 0.1 eV, is 1.94 per eV per atom."]}, "run_times": {"this_calculation": ["PBE+D3 single point, 7 runs: from 1 s (2 atoms, 1,521 k-points, light settings) to 8 s (4 atoms, 882 k-points, spin-polarised, light settings) on 4 vCPUs, summing to 28 s.", "PBE+D3 relaxation, 3 runs (2 atoms): from 6 s (5,200 k-points, 3 steps) to 33 s (2,250 k-points, spin-polarised, 5 steps) on 4 vCPUs, summing to 57 s.", "PBE+D3 single point with band energies (2 atoms, 1,152 k-points, bands at 326 k-points): 2 s on 4 vCPUs (AMD EPYC).", "s-dftd3, D3 dispersion energies at several volumes (2 atoms): 1 s on 4 vCPUs (AMD EPYC).", "Together these used 5.9 vCPU-minutes."]}}